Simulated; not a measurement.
{"formula": "C9H10N2O4S", "space_group": "P2_1", "property": "band gap", "method": {"name": "HSE06, without phonons or spin–orbit coupling, but for the values that name the coupling", "program": "dft", "known_error": "In our tests on crystals of molecules or rare-gas atoms, HSE06's gap was 2 to 4.6 eV narrower than our G₀W₀'s and 3.8 narrower than one measured band gap, though 0.3 above one edge of absorption."}, "notes": ["Coordinates of k are in the reciprocal axes of the conventional cell."], "structure": {"cell": {"a": 8.744, "b": 4.709, "c": 11.812, "beta": 91.22}, "sites": [["C", "2a", 0.037, -0.0046, 0.3766], ["C", "2a", 0.1049, 0.6678, 0.6579], ["C", "2a", 0.1627, 0.4903, 0.0475], ["C", "2a", 0.1743, 0.5, 0.8315], ["C", "2a", 0.2214, 0.5832, 0.9475], ["C", "2a", 0.2296, 0.6291, 0.1428], ["C", "2a", 0.2578, 0.5046, 0.6487], ["C", "2a", 0.3381, 0.8236, 0.1133], ["C", "2a", 0.3721, 0.693, 0.5902], ["H", "2a", 0.0749, 0.3291, 0.0523], ["H", "2a", 0.1046, 0.8697, 0.6133], ["H", "2a", 0.1007, 0.3107, 0.8321], ["H", "2a", 0.158, 0.3654, 0.3943], ["H", "2a", 0.197, 0.5894, 0.2291], ["H", "2a", 0.2619, 0.0467, 0.4134], ["H", "2a", 0.2424, 0.3087, 0.6002], ["H", "2a", 0.4088, 0.955, 0.1678], ["H", "2a", 0.4592, 0.8356, 0.7406], ["H", "2a", 0.4643, 0.4894, 0.3822], ["O", "2a", 0.0337, 0.7339, 0.3825], ["O", "2a", 0.0979, 0.7301, 0.7759], ["O", "2a", 0.3038, 0.4472, 0.7625], ["O", "2a", 0.3674, 0.7108, 0.4852], ["N", "2a", 0.1636, 0.1501, 0.3923], ["N", "2a", 0.4669, 0.8443, 0.6556], ["S", "2a", 0.3581, 0.8415, 0.9697]], "relaxed_in": "r²SCAN+rVV10", "starting_structure": "a measured one from the Crystallography Open Database"}, "values": {"band_gap_eV": 4.63, "gap_type": "indirect", "valence_top_at": "zone-boundary point k = (0, 0.5, 0.5)", "conduction_bottom_at": "zone-boundary point k = (0.5, 0, 0)", "least_direct_gap_eV": 4.83, "least_direct_gap_at": "zone-boundary point k = (0.5, 0, 0)", "band_gap_with_spin_orbit_eV": 4.63}, "ground_state": {"method": "r²SCAN+rVV10", "program": "dft", "energy_above_hull_meV_per_atom": 226, "band_gap_eV": 3.83, "magnetic_order": "none"}, "notes_on_the_results": {"notes": ["Spin–orbit coupling doesn't change the gap in r²SCAN on this structure, and so is taken not to change HSE06's.", "The remaining notes are on the crystal's structure and ground state.", "Its volume ends 6% smaller than in the measured structure from which it began. The calculation leaves out thermal and zero-point expansion."]}, "run_times": {"this_property": ["HSE06 single point with band energies (52 atoms, 18 k-points, bands at 7 k-points): 42 s on 16 vCPUs (Intel Xeon).", "r²SCAN single point, 2 runs (52 atoms): 13 s (24 k-points) and 15 s (96 k-points) on 16 vCPUs.", "r²SCAN single point with band energies, 2 runs (52 atoms, 24 k-points): 10 s (bands at 21 k-points) and 55 s (bands at 73 k-points) on 16 vCPUs.", "r²SCAN+SOC single point with band energies (52 atoms, 24 k-points, with a search for the band edges over many further k-points): 3.1 min on 16 vCPUs (Intel Xeon).", "Together these used 85 vCPU-minutes.", "Of these, the runs added for a study of the band edges with spin–orbit coupling (methods run: r²SCAN, r²SCAN+SOC) used 74 vCPU-minutes.", "A calculation may also rest on runs that weren't added for it."]}}